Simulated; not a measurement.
{"formula": "Ag2ZnNiF6", "space_group": "P-1", "property": "altermagnetism and spin splitting", "method": {"name": "r²SCAN+U (U = 2.4 eV on Ni)", "program": "dft", "known_error": "Its classing of a given order agreed with a second analysis for all 137 antiferromagnets in our tests, so it is as sure as the calculated order and structure."}, "notes": ["The remaining notes are on the crystal's structure and ground state.", "The crystal's structure is within 0.1 Å of space group C2/m.", "In our tests on five chlorides and bromides, the gap in r²SCAN with a U was up to 1.5 eV too narrow. We have tested no fluoride, whose gap may be several eV too narrow.", "r²SCAN+U can choose the wrong magnetic order, or give one to a crystal that really has none."], "values": {"is_altermagnet": false, "largest_spin_moment_within_a_sphere_μB": 1.75}, "structure": {"cell": {"a": 5.557, "b": 5.554, "c": 5.568, "alpha": 119.73, "beta": 119.22, "gamma": 90.76}, "sites": [["Ag", "2i", 0.2562, 0.7493, 0.5053], ["Zn", "1a", 0, 0, 0], ["Ni", "1e", 0.5, 0.5, 0], ["F", "2i", 0.163, 0.2585, 0.9193], ["F", "2i", 0.295, 0.2947, 0.5023], ["F", "2i", 0.3016, 0.7993, 0.0005]], "relaxed_in": "r²SCAN+U (U = 2.4 eV on Ni)", "starting_structure": "a calculated one from the Alexandria database"}, "ground_state": {"method": "r²SCAN+U", "program": "dft", "energy_above_hull_meV_per_atom": 2, "magnetic_order": "antiferromagnetic"}, "notes_on_the_results": {"notes": ["In the calculated order, spins are opposed in 3/5 of the Ni–Ni pairs at 5.57 Å and in all at 5.63 Å. The real crystal's pattern can be another.", "It isn't an altermagnet, since a translation takes one spin's atoms to the other's, which makes the two spins' bands the same at every k-point. None of the orders that were searched is one."]}}